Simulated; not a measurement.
{"film": "amorphous In–Ga–Zn oxide (In:Ga:Zn = 2:1:1)", "defect": "an added O₂ molecule", "series": "O₂ molecules in amorphous In–Ga–Zn oxide (In:Ga:Zn = 2:1:1), from site to site", "method": "Plane-wave PAW DFT in our DFT code, at the one k-point (¼, ¼, ¼) and at the film's own fixed lattice. r²SCAN found the structures, with the middle of a smooth cutoff at 330 eV in the searches and then at 540 eV. HSE06, DD-PBE0 and HISS are single points at those structures, at 510 eV. DD-PBE0 has 1/ε∞ = 0.267 of exact exchange, by the film's calculated ε∞, and HISS is a double range-separated hybrid. An even number of electrons was relaxed without spin, and then tested for a lower magnetic state in r²SCAN, but not in the hybrids. \"HSE06, relaxed\" is no single point, but has each structure converged again in HSE06. At each charge DFT relaxed starting structures about the site. Where a first round of those gave a form of the wanted sort, with an even number of electrons, a learned potential proposed more. The lowest form of that sort was taken, which needn't be the lowest in the cell. Where hops were searched, it then settled, step by step, into any lower minimum that it reaches with its charge kept, either over less than 0.2 eV or, if that minimum is no hop away, by a way no higher than its lowest hop. The film wasn't annealed about it. The two added O stay bonded: as a molecule at 0, a superoxide at −1 and a peroxide at −2. Unlike other even forms, the molecule was relaxed with spin, as a triplet, and has to keep at least 1.4 of its spin of 2 on its own atoms. Two separate added O may lie lower, and so may the charge −4, as two oxide ions. The first starts lay within about 3.5 Å of the chosen O, and were followed wherever they relaxed to. No dispersion correction was added, which would lower a molecule's energy in the film. Its turning and rattling are treated as harmonic vibrations, which is crude in a wide void. A formation energy has the Fermi level at the same method's conduction edge, counts O from ½O₂ at rest, and has Kumagai and Oba's correction for a charge's images. A level (q/q′) is the Fermi level at which those charges' lowest forms tie. Unless they say otherwise, levels are counted from the same method's conduction edge in the perfect cell, with its atoms at rest, so a positive one is in the band. The valence edge is that cell's highest filled level, and a level under it means that the holes would rather be in the band. Two charges' forms may lie at different places, and what is calculated from both then includes the energy of that move. The edges are from a 2×2×2 mesh through Γ. Electrons that spread over more than a quarter of the atoms are the band's, and give no value. Atoms' charges and spins, lengths and harmonic wavenumbers are r²SCAN's, the last with all but the defect's own atoms held. A free energy adds the ideal gases, those atoms' modes and an O₂'s spin states, less the chosen O's three modes for each O of the film that those atoms include or replace, and no other change in the film's vibrations or edges. To see whether the glass itself had relaxed, each of r²SCAN's forms was undone and relaxed, which can miss a gain. A form one hop away wasn't, and may include one. It's the end of a hop that was recorded, and others may end lower. In, Ga and Zn count as bonded to O, F or N within 2.65, 2.35 and 2.5 Å, and to Cl within 0.35 more. Two anions are bonded within 2.1 Å, or 2.3 with Cl. A metal's count of O leaves out an added O₂. Its bond to O is broken or made if it passes that length by 0.15 Å on both sides. Coordinates are in Å from the middle of the defect's anions, or from the O that has most of a lone hole, as are a form's distances to the chosen site and to other forms. The film's change leaves out any atom that is added or taken out, with its bonds.", "film's_making": "The film is modelled by 8 cubic, periodic and stoichiometric cells of 171 atoms, with no surface and no hydrogen of their own. A learned potential cooled each from a melt, at 10 K/ps from 1,900 to 700 K, at no pressure. r²SCAN relaxed the cells to zero pressure, though a cube keeps a shear stress of about 1 GPa, and aged them: it put a vacancy (neutral, and +2) or a proton at each O, or a hydride beside each metal atom, relaxed, undid that and relaxed again, and kept any form that was over 0.04 eV lower with no O–O or metal–metal bond. A wider search can still find lower ones. A sputtered or ALD film isn't made so, and its structure may differ.", "known_errors": "At 30 sites of ten such defects in three compositions, r²SCAN's search was repeated with up to twice the starts and other random shakes. Of their 55 forms, 51 kept their energy within 0.05 eV. The other four differed by 0.3 to 0.5 eV (20 to 35% of r²SCAN's mean gap), two each way, so a search can miss a lower form. In cells four times as large, relaxed again in r²SCAN at the lower cutoff and with no new search, 55 formation energies moved by 0.13 eV, and 39 levels by 0.12 (root mean squares; both about 9% of that gap). Those of charged added O, of two holes and of two trapped electrons moved by up to 0.5. At the same structures, 16 r²SCAN levels differed in VASP by 0.04 eV, and 47 formation energies by 0.08 (root mean squares; 3 and 6% of that gap). From each method's conduction edge, 27 two-electron levels of added O, and of N, F or Cl in an O's place, lay on average 0.60 eV higher in r²SCAN than in the RPA with G₀W₀'s edge, and 0.42 higher in HSE06 (20 and 14% of G₀W₀'s gap). DD-PBE0's and HISS's differed from the RPA's by 2 and 4% of it (root mean squares).", "lab_check": "No energy or level of this defect in an amorphous film was compared with a measurement, so those and their trends with composition are unchecked. We found no sound measured energy of a peroxide of In, Ga or Zn. In crystals, the enthalpies of making Li₂O₂, SrO₂ and BaO₂ from their metals' oxides and O₂ were compared with measured ones, at 298 K and with r²SCAN's harmonic modes. HSE06's were too high by 0.29 eV for each added O (a root mean square; 49% of their size), which misses our bar of 0.2 eV, DD-PBE0's by 49%, HISS's by 41% and r²SCAN's by 27%. HSE06's changes between metals were off by 17% of the measured changes, within our bar of 50%. HSE06's gap of amorphous InGaZnO₄ is 21% under measured ones, and DD-PBE0's and HISS's are 8 to 9% over.", "cell": {"atoms": "In36 Ga18 Zn18 O99", "side_Å": 13.19, "film's_density_g/cm³": 6.1}, "site": "cell 5, site 138, an O that was chosen beside its cell's widest void", "cell's_gap_eV": {"r²SCAN": 1.26, "HSE06": 2.34, "DD-PBE0": 3.2, "HISS": 3.25, "HSE06, relaxed": 2.39}, "calculated_static_permittivity_in_the_correction": 13.8, "charges": [{"charge": "0", "starting_structures": "28", "it_is": "a triplet O₂ molecule", "bonds": ["O–O at 1.206 Å"], "its_anions": [{"atom": "O", "its_metals_(and_how_many_O_each_has)": "none", "Bader_charge_e": -0.07, "spin": 0.92}, {"atom": "O", "its_metals_(and_how_many_O_each_has)": "none", "Bader_charge_e": 0.02, "spin": 1.0}], "from_the_chosen_site_Å": 3.02, "film's_change": {"furthest_move": "O by 0.04 Å"}, "its_own_atoms'_wavenumbers_cm⁻¹": [1590, 137, 110, 86, 69, 40], "formation_energy_eV": {"r²SCAN": -0.17, "HSE06": 0.11, "DD-PBE0": 0.11, "HISS": 0.08, "HSE06, relaxed": 0.11}, "to_add_for_a_free_energy_eV": {"against": "0.2 bar of O₂", "100 °C": 0.53, "250 °C": 0.73}}, {"charge": "−1", "starting_structures": "14", "it_is": "a superoxide ion", "bonds": ["O–O at 1.324 Å"], "its_anions": [{"atom": "O", "its_metals_(and_how_many_O_each_has)": "In at 2.30 Å (5 O), In at 2.45 Å (4 O)", "Bader_charge_e": -0.46, "spin": 0.39}, {"atom": "O", "its_metals_(and_how_many_O_each_has)": "none", "Bader_charge_e": -0.3, "spin": 0.57}], "from_the_chosen_site_Å": 3.8, "film's_change": {"furthest_move": "O by 0.60 Å", "move_over_0.5_Å": "1 O", "bonds_made": "1 Ga–O"}, "atoms_within_3.5_Å_xyz": "O -0.45 0.48 -0.09; O 0.45 -0.48 0.09; In -2.26 -0.06 1.21; O -0.49 -0.73 -2.64; In -0.69 1.32 -2.38; O -2.01 -1.97 0.18; Zn -0.46 -2.97 0.64; O 2.07 0.34 -2.29; Zn -1.86 -1.75 -1.78; In 2.15 -1.74 -1.62; O -1.11 -0.45 3.01; O 1.37 -3.19 -0.23", "its_own_atoms'_wavenumbers_cm⁻¹": [1158, 391, 247, 218, 180, 129], "highest_filled_Kohn–Sham_level,_where_it's_over_the_valence_edge_and_lies_at_the_defect,_from_the_conduction_edge_eV": {"r²SCAN": -0.51, "HSE06": -1.65, "DD-PBE0": -2.52, "HISS": -2.69, "HSE06, relaxed": -1.36}, "formation_energy_eV": {"r²SCAN": -0.32, "HSE06": -0.06, "DD-PBE0": -0.43, "HISS": -0.43, "HSE06, relaxed": -0.1}, "of_which_the_images'_correction_in_r²SCAN_eV": 0.09, "to_add_for_a_free_energy_eV": {"against": "0.2 bar of O₂", "100 °C": 0.68}}, {"charge": "−2", "starting_structures": "40", "it_is": "a peroxide ion", "bonds": ["O–O at 1.488 Å"], "its_anions": [{"atom": "O", "its_metals_(and_how_many_O_each_has)": "In at 2.20 Å (5 O), In at 2.28 Å (4 O)", "Bader_charge_e": -0.7}, {"atom": "O", "its_metals_(and_how_many_O_each_has)": "Zn at 2.04 Å (3 O), In at 2.32 Å (5 O)", "Bader_charge_e": -0.69}], "from_the_chosen_site_Å": 3.93, "film's_change": {"furthest_move": "O by 0.68 Å", "move_over_0.5_Å": "1 O", "bonds_broken": "1 Zn–O", "bonds_made": "1 Ga–O"}, "atoms_within_3.5_Å_xyz": "O -0.45 0.59 -0.05; O 0.45 -0.59 0.05; Zn -0.30 -2.36 0.74; In -2.17 0.19 1.27; In -0.70 1.49 -2.13; O -0.60 -0.52 -2.64; O -2.09 -1.79 0.30; In 2.04 -1.45 -1.41; Zn -1.86 -1.54 -1.65; O 2.02 0.61 -2.15; O -1.12 -0.24 3.13; O 1.46 -3.04 -0.06", "its_own_atoms'_wavenumbers_cm⁻¹": [831, 504, 365, 280, 239, 208], "highest_filled_Kohn–Sham_level,_where_it's_over_the_valence_edge_and_lies_at_the_defect,_from_the_conduction_edge_eV": {"r²SCAN": 0.09, "HSE06": -1.06, "DD-PBE0": -1.93, "HISS": -2.05, "HSE06, relaxed": -0.93}, "formation_energy_eV": {"r²SCAN": 0.06, "HSE06": 0.22, "DD-PBE0": -0.51, "HISS": -0.51, "HSE06, relaxed": 0.15}, "of_which_the_images'_correction_in_r²SCAN_eV": 0.39, "to_add_for_a_free_energy_eV": {"against": "0.2 bar of O₂", "100 °C": 0.74}}], "between_the_charges'_forms_in_r²SCAN_Å": {"0 and −1": 1.3, "0 and −2": 1.6, "−1 and −2": 0.3}, "levels_from_the_conduction_edge_eV": {"(0/−2)": {"r²SCAN": 0.11, "HSE06": 0.05, "DD-PBE0": -0.31, "HISS": -0.29, "HSE06, relaxed": 0.02}, "(0/−1)": {"r²SCAN": -0.16, "HSE06": -0.18, "DD-PBE0": -0.54, "HISS": -0.51, "HSE06, relaxed": -0.21}, "(−1/−2)": {"r²SCAN": 0.38, "HSE06": 0.28, "DD-PBE0": -0.08, "HISS": -0.07, "HSE06, relaxed": 0.25}}, "correlation_energy_U,_the_second_electron's_level_less_the_first's_eV": {"r²SCAN": 0.53, "HSE06": 0.45, "DD-PBE0": 0.46, "HISS": 0.44, "HSE06, relaxed": 0.46}, "stablest_of_these_charges_at_the_conduction_edge,_before_any_hop": {"r²SCAN": "−1", "HSE06": "−1", "DD-PBE0": "−2", "HISS": "−2", "HSE06, relaxed": "−1"}, "those_methods_agree_on_it": false, "notes": ["At charge −2, in r²SCAN, the highest filled level lies over the conduction edge or within 0.3 eV of it, so in a larger cell the band may take its electrons."], "note_on_the_runs": "A run of rough relaxations has up to four, with the time of all and the steps of the longest.", "run_times": ["rough r²SCAN relaxations of a search, in our DFT code, 8 runs (171 to 173 atoms): 49 to 3,613 s each on 8 vCPUs (AMD EPYC, Intel Xeon).", "rough r²SCAN relaxations of a search, in our DFT code, 27 runs (171 to 173 atoms): 128 to 2,635 s each on 4 vCPUs (AMD EPYC, Intel Xeon).", "relaxations with a learned potential, and not DFT, 2 runs (173 atoms): 7 to 9 s each on one shared H100.", "r²SCAN relaxation and single point, in our DFT code (173 atoms): 687 s on 16 vCPUs (AMD EPYC).", "single points in HSE06, DD-PBE0, HISS, with the search for lower states, in our DFT code, 4 runs (171 to 173 atoms): 45 to 142 s each on one H100.", "HSE06 relaxation and single point, in our DFT code, 3 runs (173 atoms): 28 to 75 s each on one H100.", "r²SCAN force constants by finite differences, in our DFT code, 4 runs (171 to 173 atoms): 371 to 1,180 s each on 8 vCPUs (AMD EPYC, Intel Xeon).", "r²SCAN relaxation and single point, in our DFT code, 3 runs (171 to 173 atoms): 189 to 548 s each on 8 vCPUs (AMD EPYC, Intel Xeon).", "the molecule O₂ in each method, in our DFT code (2 atoms): 291 s on 8 vCPUs (AMD EPYC).", "HSE06 relaxation and single point, in our DFT code (171 atoms): 23 s on one H200.", "single points in r²SCAN, HSE06, DD-PBE0, HISS, with the search for lower states, in our DFT code (171 atoms): 144 s on one H200.", "single points in HSE06, with the search for lower states, in our DFT code (171 atoms): 37 s on one H200."]}